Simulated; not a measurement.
{"material": "amorphous Ge₃₉Se₅₀S₁₁", "family": "selector and phase-change alloys", "design": {"base": "Se", "second": "S", "second_percent": 11, "third": "Ge", "third_percent": 39, "fourth": null, "fourth_percent": 0}, "nominal_atomic_percent": {"Ge": 39.0, "S": 11.0, "Se": 50.0}, "method": "One cell of this glass, which learned potentials quenched from the melt and DFT then relaxed. One cell's values scatter about the glass's. The melts were cooled under a load, which was chosen to bring six trial glasses near their measured densities. So fast a quench leaves more disorder than a real glass has, and the composition may really crystallise or unmix. VASP then calculated the cells in r²SCAN+rVV10 at one k-point, without spin. A cell counts as relaxed if no force is over 0.15 eV/Å. A learned potential proposes how the ions follow a strain or a field, and directions in which it slides are pinned. That can leave one cell's modulus a fifth too high. The moduli are Voigt's averages, an upper bound. Neighbours are counted within 0.4 Å of the sum of their covalent radii but not across four-membered rings, and their means are over the atoms. The mean bond length averages each kind of bond's median. The formation energy is from the elements' crystals and molecules, whose runs had their own cutoff and k-meshes, with no correction. The electrons' responses are plain r²SCAN's. The spectrum is of independent electrons on a finer mesh, with the empty bands raised by HSE06's shift. Tauc's line is fitted where α is 100,000 to 400,000 per cm. The index is at 1550 nm, from that spectrum alone. The index leaves out the defects' absorption, below the Tauc gap or under 0.25 eV in r²SCAN. A nearly gapless cell's index can be a fifth from the others'.", "check_against_measurements": {"summary": "Against measurements on chalcogenide films and glasses, this method's mean error, and its root-mean-square error in a change, were: density 3% low and 4% (32 cases, and 1 with no value); Young's modulus 14% low and 20% (32 cases); index 7% high and 11% (18 cases); dielectric constant κ 4% high and 24% (8 cases, and 2 with no value); Tauc gap 22% low and 29% (27 cases). Over amorphous materials of all sorts, they were 1% high and 2% for 50 bond lengths, and 1% high and 13% for 53 coordination numbers. Between like materials the Tauc gap did no better than predicting no change. There were too few cases to judge dielectric constant κ. No formation energy or thermal conductivity was compared.", "properties": {"density": {"bar": "met", "least_change_taken_as_resolved": "10%"}, "Young's modulus": {"bar": "missed, with an error in a change of 20%, against a bar of 13% and 44% for predicting no change", "least_change_taken_as_resolved": "22%"}, "refractive index": {"bar": "missed, with an error in a change of 11%, against a bar of 3.5% and 22% for predicting no change", "least_change_taken_as_resolved": "13%"}, "mean bond length": {"bar": "missed, with an error in a change of 2.7% among films, against a bar of 2% and 22% for predicting no change", "least_change_taken_as_resolved": "4%"}, "mean coordination number": {"bar": "missed, with an error in a change of 13% (15% among films), against a bar of 10% and 69% for predicting no change", "least_change_taken_as_resolved": "17%"}}, "failed": {"Tauc gap, between like materials": "an error in a change of 29%, against a bar of 9% and 24% for predicting no change"}}, "atoms_in_the_cell": {"Ge": 39, "S": 11, "Se": 50}, "density_g_per_cm3": 4.191, "youngs_modulus_gpa": 20.822, "mean_coordination": 2.76, "mean_bond_length_angstrom": 2.371, "formation_energy_ev_per_atom": -0.204, "static_dielectric_constant": 10.135, "refractive_index": 2.654, "tauc_gap_ev": 1.482, "bulk_modulus_gpa": 14.786, "shear_modulus_gpa": 8.228, "electronic_dielectric_constant": 6.771, "hse06_gap_between_levels_at_gamma_ev": 1.511, "failures": [], "structure_from_the_learned_potential": {"cubic_cell_side_angstrom": 14.04, "positions_angstrom": {"Ge": [[4.059, 11.782, 8.38], [6.436, 5.636, 7.057], [10.656, 3.352, 12.908], [2.596, 8.632, 2.33], [8.001, 1.027, 12.064], [5.776, 1.964, 7.956], [11.052, 9.92, 12.021], [8.52, 7.026, 9.585], [10.683, 6.316, 12.141], [2.821, 5.392, 8.806], [5.297, 7.831, 9.723], [0.32, 5.442, 4.106], [5.855, 8.028, 1.261], [2.764, 6.16, 1.822], [7.389, 12.544, 1.33], [3.255, 13.749, 12.591], [2.064, 2.671, 4.362], [4.995, 6.805, 12.225], [5.304, 13.549, 11.07], [11.803, 1.418, 6.504], [8.164, 6.017, 3.579], [7.67, 2.971, 4.887], [1.104, 2.299, 8.35], [1.398, 5.747, 11.618], [8.958, 0.141, 8.558], [12.364, 10.001, 6.018], [1.86, 9.049, 10.723], [1.326, 13.018, 9.677], [0.916, 11.414, 4.135], [2.257, 13.76, 2.03], [10.865, 9.153, 8.379], [13.572, 8.229, 4.762], [7.012, 0.647, 4.332], [10.036, 3.619, 5.242], [6.514, 12.442, 6.438], [13.738, 1.581, 11.463], [10.733, 11.453, 0.602], [14.016, 11.169, 1.922], [0.619, 2.697, 0.992]], "S": [[8.073, 12.775, 4.871], [10.512, 6.969, 8.603], [5.773, 3.715, 6.055], [13.038, 9.449, 8.088], [4.712, 9.217, 2.801], [10.175, 9.801, 6.321], [8.646, 7.205, 11.815], [8.075, 1.902, 7.58], [2.232, 3.9, 7.234], [2.73, 7.576, 12.419], [12.182, 1.709, 13.099]], "Se": [[11.886, 10.252, 2.322], [4.34, 6.813, 7.542], [2.781, 0.848, 9.217], [10.698, 4.368, 10.776], [1.113, 5.14, 0.488], [9.725, 13.415, 1.351], [1.859, 9.215, 4.718], [13.71, 3.396, 9.881], [8.613, 2.561, 13.76], [1.372, 9.757, 0.621], [3.753, 12.66, 0.641], [9.888, 0.612, 10.68], [7.431, 12.384, 8.633], [2.611, 13.024, 4.27], [7.238, 8.755, 8.674], [7.287, 7.173, 5.507], [1.641, 11.498, 7.924], [1.76, 1.779, 12.689], [7.525, 4.94, 9.027], [6.379, 0.676, 2.105], [11.235, 3.573, 7.302], [7.155, 12.956, 12.775], [13.737, 3.251, 3.695], [4.139, 9.879, 10.094], [9.303, 9.879, 13.614], [7.233, 3.999, 2.793], [5.774, 9.044, 13.227], [13.117, 12.138, 5.445], [10.475, 5.604, 4.027], [3.458, 4.434, 10.796], [6.089, 1.865, 10.988], [12.392, 7.954, 11.881], [4.941, 5.794, 1.016], [2.88, 2.055, 1.987], [13.16, 13.809, 10.036], [1.812, 12.031, 11.772], [0.152, 1.049, 6.549], [14.011, 13.5, 1.355], [13.495, 7.127, 2.654], [2.758, 5.294, 4.094], [12.346, 11.699, 12.898], [10.826, 1.552, 4.319], [13.752, 6.364, 6.187], [8.134, 7.753, 1.972], [5.151, 0.371, 5.95], [10.913, 13.45, 7.438], [5.059, 10.625, 6.37], [1.177, 7.025, 9.223], [10.011, 10.61, 9.999], [11.002, 5.287, 0.212]]}}, "structure_relaxed_by_dft": {"cubic_cell_side_angstrom": 14.139, "positions_angstrom": {"Ge": [[3.975, 11.829, 8.487], [6.446, 5.705, 7.06], [10.799, 3.445, 12.921], [2.585, 8.693, 2.52], [8.074, 1.113, 12.174], [5.824, 2.032, 7.969], [11.022, 10.039, 12.054], [8.544, 7.124, 9.604], [10.768, 6.428, 12.127], [2.754, 5.435, 8.804], [5.3, 7.811, 9.785], [0.453, 5.584, 4.171], [5.997, 7.872, 1.219], [2.888, 6.304, 1.66], [7.431, 12.62, 1.348], [3.298, 13.906, 12.753], [2.128, 2.77, 4.364], [5.121, 6.681, 12.33], [5.331, 13.784, 11.189], [11.901, 1.359, 6.615], [8.282, 6.018, 3.6], [7.817, 2.966, 4.969], [1.105, 2.292, 8.367], [1.424, 5.677, 11.747], [8.978, 0.202, 8.643], [12.294, 10.134, 6.021], [1.896, 9.0, 10.921], [1.381, 13.142, 9.822], [0.826, 11.406, 4.178], [2.228, 13.816, 2.06], [10.839, 9.284, 8.424], [13.684, 8.366, 4.999], [7.089, 0.666, 4.38], [10.198, 3.61, 5.285], [6.462, 12.589, 6.525], [13.875, 1.632, 11.545], [10.837, 11.471, 0.611], [0.175, 11.052, 1.819], [0.579, 2.755, 1.021]], "S": [[8.078, 12.882, 4.997], [10.543, 7.07, 8.625], [5.863, 3.728, 6.086], [12.996, 9.692, 8.139], [4.9, 8.973, 2.764], [10.096, 9.94, 6.396], [8.7, 7.273, 11.849], [8.144, 1.976, 7.636], [2.188, 3.916, 7.224], [2.822, 7.478, 12.512], [12.265, 1.751, 13.13]], "Se": [[12.125, 10.145, 2.114], [4.328, 6.849, 7.547], [2.808, 0.888, 9.279], [10.802, 4.456, 10.782], [1.197, 5.117, 0.43], [9.813, 13.37, 1.51], [1.579, 9.568, 5.497], [13.812, 3.403, 9.907], [8.794, 2.62, 13.864], [1.579, 9.794, 0.444], [3.865, 12.836, 0.722], [9.927, 0.669, 10.754], [7.311, 12.653, 8.764], [2.508, 13.071, 4.303], [7.214, 8.815, 8.685], [7.318, 7.194, 5.474], [1.543, 11.581, 8.073], [1.776, 1.837, 12.822], [7.521, 5.036, 9.067], [6.57, 0.739, 2.125], [11.345, 3.541, 7.367], [7.223, 13.123, 12.856], [13.883, 3.403, 3.752], [4.134, 9.876, 10.158], [9.337, 9.927, 13.719], [7.345, 3.984, 2.862], [5.872, 8.922, 13.277], [12.925, 12.232, 5.168], [10.603, 5.624, 4.125], [3.437, 4.391, 10.741], [6.154, 2.008, 11.154], [12.427, 8.111, 11.849], [5.084, 5.638, 0.88], [2.832, 2.026, 1.979], [13.306, 13.916, 10.187], [1.924, 12.14, 11.909], [0.127, 0.927, 6.656], [14.129, 13.421, 1.322], [13.704, 7.328, 2.815], [2.862, 5.299, 3.99], [12.256, 11.886, 12.875], [10.979, 1.507, 4.403], [13.885, 6.389, 6.282], [8.333, 7.627, 1.887], [5.163, 0.439, 5.94], [10.943, 13.538, 7.591], [5.016, 10.757, 6.453], [1.156, 7.091, 9.298], [9.879, 10.662, 10.073], [11.179, 5.397, 0.091]]}}, "run_times": ["melt and quench on a learned NEP in LAMMPS, and an anneal on PET-MAD-S 1.6, 6 runs (100 atoms): 1,357 to 1,400 s each on 4 vCPUs (AMD EPYC).", "r²SCAN+rVV10 relaxation in VASP, 6 runs (100 atoms): 494 to 1,598 s each on 16 vCPUs (AMD EPYC, Intel Xeon).", "r²SCAN response to a field in VASP, 4 runs (100 atoms): 1,577 to 2,764 s each on 16 vCPUs (AMD EPYC).", "r²SCAN+rVV10 force constants in VASP, 4 runs (100 atoms): 594 to 845 s each on 16 vCPUs (AMD EPYC).", "r²SCAN+rVV10 elastic constants in VASP, 6 runs (100 atoms): 727 to 1,247 s each on 16 vCPUs (AMD EPYC).", "HSE06 levels in VASP, 4 runs (100 atoms): 141 to 250 s each on 16 vCPUs (AMD EPYC, Intel Xeon).", "r²SCAN optical spectrum in VASP, 4 runs (100 atoms): 440 to 708 s each on 16 vCPUs (AMD EPYC)."]}